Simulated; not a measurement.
{"material": "amorphous N₃₆C₃₅Si₂₉ at 2.783 g/cm³", "nominal_atomic_percent": {"C": 35.0, "N": 36.0, "Si": 29.0}, "how_its_cells_were_made": "Learned potentials (NEPs) cooled 6 melts of about 100 atoms (starting temperature 4000 to 4600 K) at 8.8 to 10 K/ps, at the stated density. Of several coolings of each, the amorphous one of lowest energy was annealed by the learned potential PET-MAD. The amorphous ones were 6 from NEP89. VASP, in r²SCAN+rVV10 without spin, then relaxed each glass's atoms at 0 K. Springs hindered gas molecules from forming while it was hot. The density is an input. So fast a quench leaves far more dangling bonds than a real film has, and the composition may really crystallise or unmix.", "cell": "Number 5 of 6. One cell's values scatter about the glass's.", "atoms_in_the_cell": {"C": 35, "N": 36, "Si": 29}, "structure": {"method": "A learned potential's quench, last relaxed in r²SCAN+rVV10 by our DFT code.", "cubic_cell_side_angstrom": 10.124, "positions_angstrom": {"C": [[3.98, 9.42, 5.65], [2.53, 7.36, 7.96], [4.61, 0.02, 6.83], [5.3, 1.25, 6.83], [9.02, 5.81, 1.66], [6.36, 8.46, 2.63], [5.89, 9.48, 1.51], [6.05, 0.73, 9.11], [8.22, 0.23, 1.76], [7.8, 5.21, 1.29], [6.88, 0.57, 1.35], [3.83, 8.06, 8.25], [9.68, 1.51, 9.42], [9.35, 0.2, 2.18], [2.91, 5.78, 8.27], [6.81, 2.75, 8.46], [5.69, 6.31, 0.67], [4.55, 9.28, 8.02], [7.41, 2.43, 9.81], [4.73, 5.3, 0.17], [8.08, 8.51, 6.57], [5.98, 1.67, 8.02], [8.9, 2.61, 9.56], [4.36, 4.27, 0.99], [5.63, 8.85, 0.17], [6.9, 1.1, 10.09], [5.35, 7.53, 0.04], [6.85, 6.27, 1.44], [8.71, 7.05, 2.44], [2.6, 9.2, 5.72], [3.95, 5.93, 9.26], [9.72, 6.86, 3.48], [5.37, 9.63, 9.14], [4.43, 7.23, 9.17], [7.37, 7.39, 2.21]], "N": [[2.91, 6.25, 5.54], [0.24, 6.92, 6.27], [1.75, 2.24, 5.62], [0.29, 3.93, 7.33], [5.5, 6.14, 3.99], [3.29, 7.09, 2.85], [8.89, 2.38, 5.45], [4.85, 8.88, 4.73], [0.4, 5.22, 9.37], [5.7, 6.02, 6.72], [9.96, 8.45, 8.69], [1.13, 2.16, 3.13], [1.4, 7.31, 0.72], [7.94, 5.58, 5.57], [7.36, 0.71, 4.51], [0.19, 0.05, 4.83], [2.17, 2.96, 9.32], [1.91, 9.6, 2.47], [7.43, 3.76, 7.84], [5.29, 3.89, 1.98], [0.31, 4.44, 4.51], [1.25, 4.29, 1.65], [4.57, 10.01, 1.91], [2.08, 10.0, 9.85], [8.37, 5.97, 8.2], [8.48, 9.79, 6.85], [3.24, 1.88, 1.47], [8.49, 3.12, 2.75], [4.13, 3.75, 6.33], [6.38, 1.74, 2.14], [7.31, 8.22, 5.49], [3.23, 4.3, 3.68], [0.84, 0.68, 7.54], [0.93, 6.9, 3.34], [4.06, 1.83, 4.11], [6.17, 3.37, 4.54]], "Si": [[4.79, 7.65, 3.4], [9.56, 5.87, 5.08], [9.24, 7.3, 7.59], [0.56, 5.68, 0.83], [1.49, 0.53, 5.97], [2.63, 3.36, 0.88], [4.68, 1.61, 2.47], [6.54, 9.36, 4.34], [1.92, 7.51, 6.21], [7.63, 2.48, 4.14], [7.17, 3.34, 1.49], [1.38, 1.39, 9.05], [1.89, 7.9, 2.27], [0.28, 3.19, 5.8], [4.95, 2.55, 5.52], [2.51, 5.88, 3.92], [9.55, 10.1, 8.27], [1.56, 4.39, 8.43], [2.55, 2.69, 4.13], [2.94, 0.2, 1.24], [5.06, 4.45, 3.63], [7.2, 5.26, 7.16], [6.55, 6.52, 5.29], [9.15, 4.36, 8.59], [8.81, 0.68, 5.42], [0.12, 3.56, 2.88], [0.67, 0.48, 3.19], [1.43, 8.31, 9.4], [4.03, 5.34, 6.59]]}}, "density": {"method": "It's an input.", "g_per_cm3": 2.78}, "pressure": {"method": "The static pressure at that density, in r²SCAN+rVV10 by our DFT code.", "known_error": "It was within 1.5 GPa of VASP's in 19 films. It depends on the quench, and isn't a prediction of a deposited film's stress.", "gpa": -4.8}, "thermal_conductivity": {"method": "Calculated by the harmonic theory of Allen and Feldman, in r²SCAN+rVV10 without spin, by our plane-wave PAW DFT code. That relaxed the cell's atoms again at its volume, to 0.003 eV/Å, and found its force constants by perturbation theory, at 500 eV and the k-point (¼, ¼, ¼). They were interpolated to 4×4×4 wavevectors. The long-ranged forces of the Born charges are left out in this cell, where the filled and empty levels at that k-point, which may be a defect's, lie within 0.5 eV, and the levels there are smeared by 0.05 eV. A mode's diffusivity sums its couplings to the others by the heat flux, and we gave that sum's delta function a Gaussian's standard deviation of 2 meV, which is four spacings of the lower half of the modes. The modes have Bose–Einstein statistics, and the structure is frozen at every temperature. Anharmonicity, the long free paths of sound waves, any electrons' heat and a film's interfaces are left out.", "known_error": "It failed its check, and can read far too low. For 17 films of silicon nitride, silicon and carbon at room temperature, it gave a median 0.7 of the measured value, and 0.4 to 1.0 for eight in ten. It told them apart no better than one constant does. Hydrogenated silicon came out at a third of the measured value, and a bulk diamond-like carbon at under a tenth. Three carbon films read 0.8 to 1.5 at room temperature, and 0.4 to 0.9 at 100 K.", "cautions": ["Some of these results are doubtful; see the notes after them."], "at_300_k_w_per_m_k": 1.32, "along_x_y_and_z_at_300_k_w_per_m_k": [1.38, 1.43, 1.15], "by_temperature_w_per_m_k": {"100 K": 0.467, "150 K": 0.771, "200 K": 1.01, "250 K": 1.19, "300 K": 1.32, "400 K": 1.49, "500 K": 1.59, "600 K": 1.65}, "notes_on_the_results": {"cautions": ["In this cell, halving or doubling the Gaussian changes the value at 100 K by 18%."]}}, "run_times": ["r²SCAN+rVV10 relaxation, perturbation theory and Allen–Feldman sums in our DFT code (100 atoms): 485 s on 16 vCPUs (AMD EPYC)."]}